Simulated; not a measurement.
{"formula": "Ag10Si4O13", "space_group": "P-1", "property": "point defect", "of": {"defect": "Si vacancy", "site": ["Si", "2i", 0.2159, 0.577, 0.7451]}, "method": {"name": "r²SCAN supercell at one k-point, searched from several starting structures in PBEsol, corrected for its size, and set against HSE06's band edges", "program": "VASP 6.6.1, with our DFT code for the band edges and the permittivity, and pydefect 0.10.1 for the correction"}, "notes": ["The remaining notes are on the crystal's structure and ground state.", "r²SCAN puts Cu's and Ag's filled d levels too high, so such a compound's gap is typically 0.8 to 1.5 eV too narrow, and can close."], "caution": "Some of these results are doubtful; see the notes after them.", "structure": {"cell": {"a": 7.996, "b": 9.211, "c": 11.367, "alpha": 112.49, "beta": 98.25, "gamma": 101.56}, "sites": [["Ag", "2i", 0.0114, 0.1968, 0.076], ["Ag", "2i", 0.1231, 0.5983, 0.1341], ["Ag", "2i", 0.1678, 0.7192, 0.4202], ["Ag", "2i", 0.1539, 0.4058, 0.4205], ["Ag", "2i", 0.2131, 0.1654, 0.5626], ["Ag", "2i", 0.3208, 0.3695, 0.9295], ["Ag", "2i", 0.3049, 0.0693, 0.0606], ["Ag", "2i", 0.3836, 0.7673, 0.0431], ["Ag", "2i", 0.4269, 0.8691, 0.3282], ["Ag", "2i", 0.4297, 0.267, 0.4076], ["Si", "2i", 0.0716, 0.966, 0.2499], ["Si", "2i", 0.2159, 0.577, 0.7451], ["Si", "2i", 0.2637, 0.9106, 0.7344], ["Si", "2i", 0.4464, 0.5118, 0.2511], ["O", "2i", 0.0158, 0.791, 0.1226], ["O", "2i", 0.1093, -0.005, 0.7082], ["O", "2i", 0.1154, 0.4093, 0.6166], ["O", "2i", 0.1572, 0.7287, 0.7216], ["O", "2i", 0.1691, 0.5797, 0.8793], ["O", "2i", 0.1768, 0.1185, 0.2231], ["O", "2i", 0.1893, 0.9588, 0.376], ["O", "2i", 0.2745, 0.4215, 0.1271], ["O", "2i", 0.3675, 0.8872, 0.6208], ["O", "2i", 0.3894, 0.5578, 0.3892], ["O", "2i", 0.3914, 0.0143, 0.8809], ["O", "2i", 0.4311, 0.6176, 0.7606], ["O", "2i", 0.4318, 0.3268, 0.7556]], "relaxed_in": "r²SCAN", "starting_structure": "a measured one from the Crystallography Open Database"}, "values": {"host_band_gap_eV": 1.63, "stable_charges": null, "transition_levels": [{"charges": "0/-1", "above_valence_band_eV": null, "below_conduction_band_eV": null}], "formation_energy_with_fermi_level_at_valence_band_top_eV": {"0": null, "-1": null, "-2": 4.99, "-4": 8.99}, "formation_energy_with_fermi_level_in_mid_gap_eV": null, "growth_for_these_energies": {"chemical_potentials_from_elements_at_0_K_eV": {"Si": -8.23}, "in_equilibrium_with": ["the phases into which the crystal would decompose, in its place", "solid SiO₂ from the Materials Project", "solid Ag₄SiO₄ from the Materials Project", "solid Ag₃O from the Materials Project"]}, "unpaired_electrons": {"0": 2, "-1": 1}}, "ground_state": {"method": "r²SCAN", "program": "our DFT code", "energy_above_hull_meV_per_atom": 23, "magnetic_order": "none"}, "notes_on_the_results": {"notes": ["Charges from +2 to −4 were calculated, in a supercell of 108 atoms whose images lie 10.9 Å apart. There, at one mean-value k-point, away from Γ, VASP relaxed 61 defect structures with PBEsol, and then, with r²SCAN, the best at each charge that the defect held. A relaxation stops, often at its first step in the second functional, once it is predicted to gain under 4 meV more in the first or 8 meV in the second, and that gain is counted. One that runs out of steps may have up to 50 meV left. The size correction (after Kumagai and Oba) uses a static permittivity of 9.8 to 15.2 by axis. Of three sites it is on the one that is lowest at a charge of −4, by 0.19 and 1.00 eV in PBEsol. Its other charges were started only there, and on another site its levels may differ. Of the four sites that Si has, only three were calculated.", "Aligned by the mean electrostatic potential, HSE06's valence-band top lies 0.77 eV below r²SCAN's, and its conduction-band bottom 0.21 eV above r²SCAN's, whose gap is 0.65 eV with the supercell's settings. Unless it is said below, a deep level stays put while those edges move, so its depth changes by that edge's shift.", "At a charge of −1, with one unpaired electron and 61% of the atoms' spin on two O, one Ag atom nearby moves 1.8 Å towards the site, and then has 3 O at 2.29 to 2.45 Å, and two O have formed a bond of 1.39 Å. At a charge of 0, with two unpaired electrons and 52% of the atoms' spin on two O, one Ag atom nearby moves 1.8 Å towards the site, and then has 4 O at 2.32 to 2.80 Å and 1 Ag at 2.82 Å, and two O have formed a bond of 1.32 Å.", "By these energies the crystal can't form from O₂ at 1000 K and 1 bar (−1.10 eV for O), so, of the growths that its competing phases allow, the one that needs the least of that gas is taken, whether or not it is the best. These energies put the crystal 23 meV per atom above its competing phases of other formulas, which is within the functional's error, so it is taken as level with them, which narrows the chemical potentials' range or fixes them.", "The following capture's numbers are only for information, and aren't settled, since the energy of one of its two charges isn't. At a charge of −1 the defect can capture a hole from the valence-band top, which frees 1.13 eV. The energy that the atoms then give to phonons is uncertain, since before they move the captured carrier may lie partly in a band, so it isn't given, and nor is what follows from it. Any error in HSE06's gap passes into these energies. The hole is taken from its band's edge, though by this method it first traps itself in this crystal, by 0.35 eV, which would lower the zero-phonon line by as much.", "At a charge of +2 and 0 at least one starting structure didn't settle, or rearranged the whole cell, and is left out. At a charge of −2 or above, the vacancy's holes can bond the anions around it in many ways. So further starting structures brought those anions together, or moved one towards the empty site. The most promising new structures, if any, were also relaxed in r²SCAN, and count where it finds them clearly lower. A still lower one isn't ruled out. Not every starting structure settled in the search for a distortion that traps a hole at a charge of −2, so a lower state at a charge of −1 may have been missed.", "This method gives each carrier all of its band edge's move from r²SCAN to HSE06, or none of it, though a carrier may really take a part. Carriers that several atoms near the defect share are given none, which may leave the calculated state too low at a charge of +1, 0, −1 and −3. Carriers in a wide orbital are given all of it, which raises the calculated state by 1.5 eV at a charge of +2, and may be too much. So the energy at a charge of +2, +1, 0, −1 or −3 turns on that, and isn't settled. That leaves the list of stable charges, the formation energy in mid-gap and the level (0/−1) unsettled.", "These further numbers aren't settled. At a charge of −1 the search for a trapped hole found one that is bound by 1.44 eV, but its level reached the gap's other edge, where this method can't follow it.", "These numbers aren't settled, and are only for information. The charges that came out stable are 0 and −1. With the Fermi level at the valence-band top, the formation energy came out at 5.19 eV at a charge of +2, 4.14 eV at +1, 2.13 eV at 0, 3.26 eV at −1 and 6.80 eV at −3. Counted from the valence-band top, the runs put the level (0/−1) at 1.13 eV. In mid-gap the formation energy came out at 2.13 eV.", "The size correction reaches 2.7 eV, so the energy at a charge of −4 is less sure. Each charge's spin was chosen at a k-point that splits degenerate levels, and in PBEsol unless another came close there, so a higher one may be the true one. Only the nearest neighbours are listed, so longer bonds may be left out.", "The remaining notes are on the crystal's structure and ground state.", "The crystal's relaxation moved far from the starting structure."], "on_the_method": {"known_error": "This sort of defect wasn't checked systematically, but donors' levels deeper than 0.1 eV were 0.4 eV from measured ones on average, and anion vacancies' 0.6 eV; formation energies were 0.5 eV off for Schottky and Frenkel pairs, nearly all in halides, and a like calculation of neutral oxygen vacancies was 0.8 eV off."}}, "run_times": {"this_property": ["Our DFT code, r²SCAN single point (54 atoms, 18 k-points): 15 s on 16 vCPUs (AMD EPYC).", "Our DFT code, HSE06 single point with band energies (54 atoms, 12 k-points, bands at 1 k-point): 7.5 min on 32 vCPUs (AMD EPYC).", "Our DFT code, r²SCAN single point with band energies (54 atoms, 36 k-points, bands at 4 k-points): 28 s on 16 vCPUs (AMD EPYC).", "Our DFT code, r²SCAN DFPT Γ-point phonons, permittivity and Born charges with their ground state (54 atoms, 60 k-points, further k-points of its own for the field's response): 61 min on 16 vCPUs (AMD EPYC).", "pydefect, finite-size charge corrections, 60 runs: 2 to 4 s each on 4 vCPUs, summing to 3.0 min.", "Its runs, timed or not, include those on the perfect crystal, and any on an element, but not those behind its hull of competing phases."]}}